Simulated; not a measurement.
{"formula": "Y2AuTe", "space_group": "Cmcm", "property": "Mössbauer parameters", "of": {"nucleus": "197Au"}, "method": {"name": "r²SCAN+rVV10", "program": "dft", "known_error": "Those of linear gold(I) were 11 to 38% too small, and those of square-planar gold(III) up to 1.9 mm/s off, most of all where the measured one is near zero."}, "notes": ["Spin–orbit coupling is left out, which can move the gradients at and beside Au and Te. In our tests it moved some heavy elements' by next to nothing, and Bi's in Bi₂Se₃ by over half.", "The line was fitted to shifts from −1.47 to +2.45 mm/s, so one outside that range may be further off."], "structure": {"cell": {"a": 4.046, "b": 23.439, "c": 4.452}, "sites": [["Y", "4c", 0, 0.0598, 0.25], ["Y", "4c", 0, 0.3324, 0.25], ["Au", "4c", 0, 0.457, 0.25], ["Te", "4c", 0, 0.1944, 0.25]], "relaxed_in": "r²SCAN+rVV10", "starting_structure": "a calculated one from the Alexandria database"}, "values": {"sites": {"Au": {"isomer_shift_mm_per_s": null, "quadrupole_splitting_mm_per_s": 1.82, "Vzz_1e21_V_per_m2": 16.3, "asymmetry": 0.57, "Vzz_axis": "along a"}}}, "ground_state": {"method": "r²SCAN+rVV10", "program": "dft", "energy_above_hull_meV_per_atom": 25, "magnetic_order": "none"}, "notes_on_the_results": {"notes": ["The parameters are for atoms at rest. Velocities are for the γ ray of 77.3 keV. The splitting has the sign of eQVzz, for the ground level's tabulated quadrupole moment Q of +547 mb (Stone, IAEA, INDC(NDS)-0833, 2021).", "At Au the isomer shift comes out as +6.25 mm/s.", "By Löwdin's projections in the DFT code, Au's d orbitals hold 9.54 electrons, and dxy + dx²−y² − (dxz + dyz)/2 − dz² is −0.01, with z along the axis of Vzz. These counts move charge from anions to cations, so they compare only between sites with like neighbours, and to about 0.03 electron. A positive imbalance makes Vzz more positive, but uneven p orbitals, which aren't counted, often outweigh it.", "The isomer shift is against a source in Pt, from the density at the nucleus by a straight line that is fitted to the measured shifts of 12 sites. It misses those by nearly a fifth of their range, so the shift isn't given as a value."]}, "run_times": {"this_property": ["r²SCAN+rVV10 single point with electric field gradients (8 atoms, 1,920 k-points): 3.7 min on 4 vCPUs (Intel Xeon).", "r²SCAN+rVV10 single point with electric field gradients on a coarser k-mesh as a check (8 atoms, 1,120 k-points): 2.1 min on 4 vCPUs (Intel Xeon).", "r²SCAN+rVV10 single point (8 atoms, 480 k-points): 14 s on 16 vCPUs (AMD EPYC).", "Together these used 27 vCPU-minutes."]}}